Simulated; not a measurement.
{"subject": "A step of wet etching: the Sn–O bond of Sn(OH)₃–OSn(OH)₃, attacked in water by H₃PO₄, with 6 further water molecules", "context": "The cluster is a free molecule that stands for one site of SnO₂, with no lattice to hold it. A metal starts with at most four neighbours here, fewer than it has in many solids, and so may react far more easily than its film. Its levels include its uptake of water, which is taken to be fast, so they aren't like for like with a nonmetal's. It can take up only the case's own few waters, which it shares with any second metal, so it may still have too few. The etchant is met in hot phosphoric acid. Clusters and etchants are crossed systematically, so this needn't be a workable etch, and one step's rate isn't a film's etch rate.", "cluster_smiles": "[OH][Sn]([OH])([OH])[O:2][Sn:1]([OH])([OH])[OH]", "etchant_smiles": "[OH:3]P(O)(O)=O", "numbered_atoms": "1 is the centre, 2 leaves it, and 3 or an atom like it attacks. Protons on N, O, S and halogens are free to move, so the names are of the starting forms.", "total_charge": 0, "method": {"search": "A learned potential (OrbMol-v2), with a correction for the solvent that we fitted to DFT, searched at random for the complexes, intermediates and saddles, with protons passing directly or by way of the other molecules. It kept only paths on which the named etchant breaks the named bond, though a water may bind the centre too, and which leave the cluster's other bonds whole. So an attack by another of the molecules, on another bond or on a capping group may be faster. It also left out structures with a further bridge to a metal, which can be much lower. Most of that search ran on a quicker network that we taught to copy the potential, which then refined the lowest. A second search tried more of the waters on each metal, and other ways of sharing them and their protons, at the minima and saddles of the likelier paths, and a third did so again at those that then seemed to decide the barrier. DFT converged those that seemed clearly lower, and ωB97M-V chose among them. B3LYP-D4 binds each of a metal's ligands about 10 kJ/mol more weakly than ωB97M-V. That, and its liking for H₃O⁺, were then allowed for in choosing those forms, the paths and the side wells. All structures are closed shells, so no path by way of radicals, or of the solid's own electrons and holes, was searched.", "structures_and_vibrations": "B3LYP-D4 in PySCF, in a C-PCM continuum of water with SMD's radii (but at least 2 Å for metals), then converged the lowest candidates, followed each saddle downhill to both its ends by relaxations in short steps, and gave the vibrations, by differences of its forces. Its basis is def2-SVP on H to F, and def2-TZVP on heavier atoms without the main groups' f functions, with diffuse functions on N, chalcogens and halogens. Every structure, vibration and energy here is from DFT or beyond. ", "energies": "Final energies are single points by PySCF, in the def2-TZVPD basis with density fitting, in SMD's continuum of water at 25 °C, with SMD18's radii for Br and I and at least 2 Å for each metal. Elements past Kr have def2's scalar-relativistic core potentials, and there is no other relativity, no spin–orbit coupling and no counterpoise correction. The second continuum is C-PCM, with 1.2 times the van der Waals radii (1.32 Å for H, and at least 2.4 Å for metals) and no surface tensions. The values in a vacuum are on the same structures. There most ions with two or more negative charges don't bind their last electrons, which only the basis holds in. CCSD(T) is a composite estimate of its basis limit in a vacuum, with ωB97M-V's solvation energy added: Hartree–Fock in quadruple zeta, MP2's correlation extrapolated from triple and quadruple zeta (both by PySCF), and Psi4's DLPNO-CCSD(T) less its local MP2 in triple zeta, with its normal cut-offs, but for a tight one on pairs and looser ones on triples. The bases are jun-cc-pV(n+d)Z for H, B to F and Al to Cl, cc-pwCVnZ for the d block, and aug-cc-pwCVnZ less its highest diffuse shell for the heavier p block, with core potentials from Cu on. The d block's outer cores and the heavier p block's d shells are correlated, and other cores are frozen. On 14 small reactions of ours, the local approximation was 0.014 eV (0.6% of their mean size) from canonical CCSD(T) on average, and at most 0.04 eV (3%), and bound every complex a little too weakly.", "charges_and_bond_orders": "Charges, Wiberg's bond orders (both in intrinsic atomic orbitals) and frontier levels are ωB97M-V's in SMD. Atoms are numbered by their lines in that point's own structure, and angles are in degrees.", "free_energies": "A free energy adds to each method's energy the zero-point and thermal terms of a rigid rotor and harmonic oscillator, with Grimme's free-rotor entropy for soft modes, at 1 mol/L. Each state is the lowest arrangement that was found for it, with no symmetry number or entropy of conformers, so values are for one bond. Changes of conformer and of hydrogen bonds, the moves of protons away from an intermediate's centre or within the reactants' and products' complexes, and a metal's uptake of water are all taken to be fast.", "barriers_and_rates": "The barrier is the largest rise in free energy along the path, from the separate reactants, their complex, or any intermediate that is reached before that rise's top. B3LYP-D4, with estimated thermal terms, judges which minima off the path are so reached. But where such a minimum seemed deep enough to raise the barrier, and its way in lay within about 30 kJ/mol of that top, ωB97M-V at 25 °C settles it for all methods. Every method's barrier is along the path that is lowest by ωB97M-V, which needn't be its own lowest. Rates are Eyring's, with no tunnelling or recrossing. The continuum is that of pure water at 25 °C at every temperature, which is a rough stand-in for a hot or concentrated bath, and its own entropy is counted in the energy. Bringing molecules together costs a gas's entropy here, so a barrier from the separate reactants probably grows too fast with temperature, by roughly 15 kJ/mol in 100 K, and these rates give no reliable activation energy."}, "known_errors": "These calculations missed their check against measurements, in every method. On 31 measured rates of molecules in water, ωB97M-V's barriers are 13 kJ/mol (17%) off on average, which is over a hundredfold in rate. It orders 49 of 53 clearly different pairs of molecules' rates rightly, but its differences are about as far off as the measured ones are large. Against 19 etch rates of Si, Ge and their compounds, each taken as one site's barrier, it's 27 kJ/mol (30%) off, and orders only 16 of 21 clear pairs rightly, so it doesn't predict selectivities. Its 22 activation energies are 30 kJ/mol (51%) too low on average. No molecule tested an oxidation, fluoride's attack on Si, or any bond of Si or Ge but Si–O, and nothing tested HfO₂, ZrO₂, a low-k film or any III–V compound but AlN. For metals, ωB97M-V's barriers are 15 kJ/mol (29%) too low on average for eight exchanges on dissolved Al and Ga. Against nine etch rates of metals' oxides they are 44 (54%) too low, and order only 8 of 14 clear pairs rightly. In our own tests, three new searches in place of the one, with an earlier and less thorough way of following them up, moved 102 barriers by 4 kJ/mol (6%) on average, 13 of them by over 10, and by at most 26. Converging and vibrating the structures again in a triple-zeta basis on every atom moved 21 smaller cases' barriers by 1.2 kJ/mol (1.4%) on average, and by at most 4. The forces leave out the grid's response. Adding it, on a finer grid, moved 34 structures' free energies by 0.3 kJ/mol on average (0.4% of a typical barrier), and by at most 3.", "separate_reactants": {"about": "The zero of every level is the cluster alone at 1 mol/L, and the etchant together with its waters at 1 mol/L, each in the continuum. Its metal has taken up no more water there, so the other levels include any that it then binds.", "cluster": {"centre": "Sn6", "centre's_charge": 2.04, "centre's_neighbours": [{"atoms": "Sn6–O5", "group": "O(Sn), which leaves", "length_ang": 1.967, "bond_order": 0.71, "charge": -1.03, "hydrogen_bonds_accepted": 0}, {"atoms": "Sn6–O7", "group": "OH", "length_ang": 1.975, "bond_order": 0.72, "charge": -0.91, "hydrogen_bonds_accepted": 0, "angle_from_the_leaving_atom": 105}, {"atoms": "Sn6–O8", "group": "OH", "length_ang": 1.995, "bond_order": 0.66, "charge": -0.9, "hydrogen_bonds_accepted": 1, "angle_from_the_leaving_atom": 103}, {"atoms": "Sn6–O9", "group": "OH", "length_ang": 1.979, "bond_order": 0.71, "charge": -0.91, "hydrogen_bonds_accepted": 0, "angle_from_the_leaving_atom": 114}], "highest_filled_eV": -11.376, "lowest_empty_eV": -0.592}, "etchant_with_its_waters": {"molecules": "H₃PO₄ + 6 H₂O", "highest_filled_eV": -11.023}}, "mechanism": "binding first: the metal takes a new group, beside its waters or in place of one, and the bond breaks afterwards", "lowest_path_found": [{"point": "the reactants' complex", "molecules": "Sn₂H₁₅O₁₁⁺ + H₂PO₄⁻ + 2 H₂O", "free_energy_at_25_C_kJ_per_mol": {"ωB97M-V": -125.4, "PBE0-D3(BJ)": -107.2, "r²SCAN-D4": -137.5, "LC-ωPBE-D3(BJ)": -124.7, "ωB97M-V in C-PCM": -121.5}, "energy_without_thermal_terms_by_ωB97M-V_kJ_per_mol": -225.4, "centre": "Sn6", "centre's_charge": 1.97, "centre's_neighbours": [{"atoms": "Sn6–O5", "group": "OH(Sn), which leaves", "length_ang": 2.076, "bond_order": 0.45, "charge": -0.86, "hydrogen_bonds_accepted": 0}, {"atoms": "Sn6–O7", "group": "OH₂", "length_ang": 2.207, "bond_order": 0.34, "charge": -0.72, "hydrogen_bonds_accepted": 0, "angle_from_the_leaving_atom": 83}, {"atoms": "Sn6–O8", "group": "OH₂", "length_ang": 2.181, "bond_order": 0.36, "charge": -0.73, "hydrogen_bonds_accepted": 0, "angle_from_the_leaving_atom": 85}, {"atoms": "Sn6–O9", "group": "OH", "length_ang": 2.05, "bond_order": 0.53, "charge": -0.86, "hydrogen_bonds_accepted": 2, "angle_from_the_leaving_atom": 84}, {"atoms": "Sn6–O15", "group": "OH", "length_ang": 2.014, "bond_order": 0.64, "charge": -0.95, "hydrogen_bonds_accepted": 0, "angle_from_the_leaving_atom": 167}, {"atoms": "Sn6–O20", "group": "OH", "length_ang": 2.039, "bond_order": 0.56, "charge": -0.89, "hydrogen_bonds_accepted": 1, "angle_from_the_leaving_atom": 93}]}, {"point": "saddle 1", "what": "Between the two ends of its descents, Sn6–O12 forms.", "unstable_mode_per_cm": "73i", "that_mode_mostly_changes": ["Sn6–O12"], "free_energy_at_25_C_kJ_per_mol": {"ωB97M-V": -77.1, "PBE0-D3(BJ)": -61.6, "r²SCAN-D4": -88.2, "LC-ωPBE-D3(BJ)": -74.1, "ωB97M-V in C-PCM": -83.8}, "energy_without_thermal_terms_by_ωB97M-V_kJ_per_mol": -173.7, "centre": "Sn6", "centre's_charge": 1.98, "centre's_neighbours": [{"atoms": "Sn6–O5", "group": "OH(Sn), which leaves", "length_ang": 2.069, "bond_order": 0.48, "charge": -0.84, "hydrogen_bonds_accepted": 0}, {"atoms": "Sn6–O7", "group": "OH", "length_ang": 2.026, "bond_order": 0.61, "charge": -0.87, "hydrogen_bonds_accepted": 1, "angle_from_the_leaving_atom": 145}, {"atoms": "Sn6–O8", "group": "OH", "length_ang": 2.014, "bond_order": 0.65, "charge": -0.94, "hydrogen_bonds_accepted": 0, "angle_from_the_leaving_atom": 84}, {"atoms": "Sn6–O9", "group": "OH", "length_ang": 2.002, "bond_order": 0.63, "charge": -0.89, "hydrogen_bonds_accepted": 1, "angle_from_the_leaving_atom": 102}, {"atoms": "Sn6–O12", "group": "O(P)", "length_ang": 3.285, "bond_order": 0.05, "charge": -1.04, "hydrogen_bonds_accepted": 1, "angle_from_the_leaving_atom": 68}, {"atoms": "Sn6–O20", "group": "OH₂", "length_ang": 2.117, "bond_order": 0.44, "charge": -0.74, "hydrogen_bonds_accepted": 0, "angle_from_the_leaving_atom": 86}]}, {"point": "intermediate 1", "what": "an intermediate with the bond whole, and a new group other than water on the metal", "molecules": "Sn₂H₁₅PO₁₄ + 3 H₂O", "free_energy_at_25_C_kJ_per_mol": {"ωB97M-V": -133.8, "PBE0-D3(BJ)": -108.4, "r²SCAN-D4": -141.3, "LC-ωPBE-D3(BJ)": -130.0, "ωB97M-V in C-PCM": -133.7}, "energy_without_thermal_terms_by_ωB97M-V_kJ_per_mol": -237.1, "centre": "Sn6", "centre's_charge": 1.96, "centre's_neighbours": [{"atoms": "Sn6–O5", "group": "OH(Sn), which leaves", "length_ang": 2.081, "bond_order": 0.42, "charge": -0.86, "hydrogen_bonds_accepted": 0}, {"atoms": "Sn6–O7", "group": "OH", "length_ang": 2.014, "bond_order": 0.64, "charge": -0.94, "hydrogen_bonds_accepted": 0, "angle_from_the_leaving_atom": 177}, {"atoms": "Sn6–O8", "group": "OH", "length_ang": 2.033, "bond_order": 0.58, "charge": -0.91, "hydrogen_bonds_accepted": 1, "angle_from_the_leaving_atom": 84}, {"atoms": "Sn6–O9", "group": "OH", "length_ang": 2.081, "bond_order": 0.48, "charge": -0.84, "hydrogen_bonds_accepted": 2, "angle_from_the_leaving_atom": 86}, {"atoms": "Sn6–O12", "group": "O(P)", "length_ang": 2.109, "bond_order": 0.43, "charge": -1.01, "hydrogen_bonds_accepted": 0, "angle_from_the_leaving_atom": 84}, {"atoms": "Sn6–O20", "group": "OH₂", "length_ang": 2.214, "bond_order": 0.33, "charge": -0.73, "hydrogen_bonds_accepted": 0, "angle_from_the_leaving_atom": 86}]}, {"point": "saddle 2", "what": "Between the two ends of its descents, Sn6–O15 forms and Sn6–O5 breaks.", "unstable_mode_per_cm": "75i", "that_mode_mostly_changes": ["O5–Sn6"], "free_energy_at_25_C_kJ_per_mol": {"ωB97M-V": -69.1, "PBE0-D3(BJ)": -42.4, "r²SCAN-D4": -79.5, "LC-ωPBE-D3(BJ)": -59.8, "ωB97M-V in C-PCM": -72.9}, "energy_without_thermal_terms_by_ωB97M-V_kJ_per_mol": -160.8, "centre": "Sn6", "centre's_charge": 1.94, "centre's_neighbours": [{"atoms": "Sn6–O5", "group": "OH(Sn), which leaves", "length_ang": 3.018, "bond_order": 0.07, "charge": -0.93, "hydrogen_bonds_accepted": 0}, {"atoms": "Sn6–O7", "group": "OH₂", "length_ang": 2.282, "bond_order": 0.31, "charge": -0.73, "hydrogen_bonds_accepted": 0, "angle_from_the_leaving_atom": 64}, {"atoms": "Sn6–O8", "group": "OH", "length_ang": 2.04, "bond_order": 0.57, "charge": -0.9, "hydrogen_bonds_accepted": 1, "angle_from_the_leaving_atom": 143}, {"atoms": "Sn6–O9", "group": "OH", "length_ang": 1.991, "bond_order": 0.67, "charge": -0.92, "hydrogen_bonds_accepted": 0, "angle_from_the_leaving_atom": 76}, {"atoms": "Sn6–O12", "group": "O(P)", "length_ang": 2.117, "bond_order": 0.42, "charge": -0.99, "hydrogen_bonds_accepted": 1, "angle_from_the_leaving_atom": 60}, {"atoms": "Sn6–O15", "group": "OH₂", "length_ang": 2.337, "bond_order": 0.25, "charge": -0.7, "hydrogen_bonds_accepted": 0, "angle_from_the_leaving_atom": 137}, {"atoms": "Sn6–O20", "group": "OH", "length_ang": 2.015, "bond_order": 0.61, "charge": -0.88, "hydrogen_bonds_accepted": 1, "angle_from_the_leaving_atom": 93}]}, {"point": "the products' complex", "molecules": "SnH₈PO₉⁻ + SnH₉O₆⁺ + 2 H₂O", "free_energy_at_25_C_kJ_per_mol": {"ωB97M-V": -108.0, "PBE0-D3(BJ)": -89.9, "r²SCAN-D4": -122.6, "LC-ωPBE-D3(BJ)": -107.1, "ωB97M-V in C-PCM": -102.0}, "energy_without_thermal_terms_by_ωB97M-V_kJ_per_mol": -196.8, "centre": "Sn6", "centre's_charge": 1.95, "centre's_neighbours": [{"atoms": "Sn6–O5", "group": "OH₂(Sn), which leaves", "length_ang": 4.075, "bond_order": 0, "charge": -0.72, "hydrogen_bonds_accepted": 0}, {"atoms": "Sn6–O7", "group": "OH", "length_ang": 2.029, "bond_order": 0.6, "charge": -0.97, "hydrogen_bonds_accepted": 0}, {"atoms": "Sn6–O8", "group": "OH", "length_ang": 2.067, "bond_order": 0.5, "charge": -0.86, "hydrogen_bonds_accepted": 1}, {"atoms": "Sn6–O9", "group": "OH", "length_ang": 2.031, "bond_order": 0.6, "charge": -0.97, "hydrogen_bonds_accepted": 0}, {"atoms": "Sn6–O12", "group": "O(P)", "length_ang": 2.154, "bond_order": 0.38, "charge": -0.98, "hydrogen_bonds_accepted": 1}, {"atoms": "Sn6–O19", "group": "OH", "length_ang": 2.072, "bond_order": 0.51, "charge": -0.89, "hydrogen_bonds_accepted": 1}, {"atoms": "Sn6–O20", "group": "OH₂", "length_ang": 2.213, "bond_order": 0.32, "charge": -0.72, "hydrogen_bonds_accepted": 0}]}], "barrier": {"at_25_C_kJ_per_mol": {"ωB97M-V": 64.7, "PBE0-D3(BJ)": 66.0, "r²SCAN-D4": 61.9, "LC-ωPBE-D3(BJ)": 70.2, "ωB97M-V in C-PCM": 60.8}, "range_over_the_methods_kJ_per_mol": 9.4, "that_range_as_percent_of_ωB97M-V's_barrier": 15, "by_ωB97M-V_it_runs": "from intermediate 1 to saddle 2", "its_parts_by_ωB97M-V_kJ_per_mol": {"energy_in_a_vacuum": 77.9, "the_continuum": -1.7, "zero_point_energy": -7.7, "thermal_enthalpy": 1.8, "minus_T_times_entropy": -5.6}, "the_same_rise_by_the_structures'_B3LYP-D4_kJ_per_mol": 74.6}, "rates": [{"celsius": 25, "barrier_by_ωB97M-V_kJ_per_mol": 64.7, "log10_of_the_rate_per_second_with_1_mol_per_L_of_etchant": {"ωB97M-V": 1.5, "PBE0-D3(BJ)": 1.2, "r²SCAN-D4": 2.0, "LC-ωPBE-D3(BJ)": 0.5, "ωB97M-V in C-PCM": 2.1}}, {"celsius": 80, "barrier_by_ωB97M-V_kJ_per_mol": 64.2, "log10_of_the_rate_per_second_with_1_mol_per_L_of_etchant": {"ωB97M-V": 3.4, "PBE0-D3(BJ)": 3.2, "r²SCAN-D4": 3.8, "LC-ωPBE-D3(BJ)": 2.6, "ωB97M-V in C-PCM": 4.0}}, {"celsius": 160, "barrier_by_ωB97M-V_kJ_per_mol": 63.7, "log10_of_the_rate_per_second_with_1_mol_per_L_of_etchant": {"ωB97M-V": 5.3, "PBE0-D3(BJ)": 5.1, "r²SCAN-D4": 5.6, "LC-ωPBE-D3(BJ)": 4.6, "ωB97M-V in C-PCM": 5.8}}], "net_reaction": {"about": "That bond's reaction with the neutral reagent, between separate molecules in the continuum with no explicit water, each at 1 mol/L but for water, which is pure. Against eight measured equilibria, ωB97M-V's net reactions are 28 kJ/mol (109%) too favourable for the four in which HF replaces a borate's OH, and 6 (47%) off on average for the rest.", "smiles": "O=P(O)(O)O + [OH][Sn]([OH])([OH])[O][Sn]([OH])([OH])[OH] >> O=P(O)(O)[O][Sn]([OH])([OH])[OH] + [OH][Sn]([OH])([OH])[OH]", "free_energy_at_25_C_kJ_per_mol": {"ωB97M-V": -15.8, "PBE0-D3(BJ)": -16.9, "r²SCAN-D4": -14.6, "LC-ωPBE-D3(BJ)": -17.3, "CCSD(T)": -12.1, "ωB97M-V in C-PCM": -7.7}, "energy_without_thermal_terms_by_ωB97M-V_kJ_per_mol": -6.9}, "starts_in_the_search": 10162, "series": ["M(OH)₃–OM(OH)₃, in which what changes is the element M", "Sn(OH)₃ bound to a metal through O, in which what changes is the group that leaves", "Sn(OH)₃–OSn(OH)₃ with each etchant"], "structures_ang": {"the separate cluster": ["O -0.421 2.334 -2.634", "Sn 0.180 0.632 -1.827", "O -1.184 -0.805 -1.900", "O 1.748 0.266 -2.974", "O 0.705 0.895 0.064", "Sn 0.072 -0.106 1.635", "O -0.636 1.274 2.857", "O -1.339 -1.302 0.886", "O 1.493 -1.067 2.622", "H -1.204 2.687 -2.177", "H -1.347 -1.128 -0.982", "H 2.152 -0.593 -2.761", "H -0.697 0.946 3.771", "H -1.331 -2.187 1.290", "H 1.810 -1.846 2.132"], "the reactants' complex": ["O 1.804 1.966 -1.385", "Sn -0.224 1.917 -1.070", "O 0.248 2.473 0.957", "O -0.729 3.785 -1.600", "O -0.063 -0.038 -0.353", "Sn 1.015 -1.749 -0.820", "O 0.470 -1.209 -2.889", "O 2.694 -0.381 -1.078", "O 1.371 -1.823 1.197", "O -0.730 -2.046 2.786", "P -2.121 -1.550 2.178", "O -3.162 -1.610 3.241", "O -1.877 -0.186 1.530", "O -2.487 -2.591 1.031", "O 2.329 -3.119 -1.493", "O -2.311 1.659 -0.304", "O -0.758 1.058 -2.848", "O -1.662 2.211 2.736", "O 1.907 0.749 2.063", "O -0.641 -2.937 -0.751", "H 1.217 -1.201 -3.511", "H 0.921 1.826 1.352", "H -0.463 4.422 -0.917", "H -0.005 -0.303 -2.972", "H -1.772 -2.702 0.316", "H -0.642 1.657 -3.603", "H 0.063 -1.966 2.169", "H 2.041 -2.483 1.438", "H 3.296 -0.637 -1.797", "H 1.897 -3.984 -1.574", "H 2.406 0.601 -1.246", "H -2.955 1.477 -1.009", "H -2.381 0.912 0.358", "H 2.026 2.357 -2.245", "H -1.795 1.265 2.470", "H -1.276 2.180 3.624", "H -0.514 2.474 1.621", "H 2.833 0.928 1.843", "H 1.744 -0.180 1.760", "H -1.035 -3.042 -1.631", "H -0.682 -0.178 0.424"], "saddle 1": ["O -0.071 1.034 -1.892", "Sn -0.703 1.918 -0.155", "O 1.053 3.221 -0.268", "O -1.959 3.252 -0.996", "O 0.555 0.520 0.896", "Sn 1.614 -1.223 0.550", "O 1.518 -3.247 0.500", "O 2.112 -1.078 2.496", "O 3.222 -0.546 -0.433", "O -3.292 -3.539 0.616", "P -1.807 -3.036 0.320", "O -1.557 -1.817 1.168", "O -0.907 -4.246 0.825", "O -1.588 -2.830 -1.165", "O 2.733 1.806 -1.697", "O -1.036 2.591 1.732", "O -2.222 0.420 0.001", "O 1.299 3.841 2.318", "O -2.968 -0.741 -2.233", "O 0.581 -1.332 -1.294", "H 0.280 -0.392 -1.615", "H 1.353 3.498 0.644", "H -1.974 3.150 -1.961", "H 2.081 -3.621 1.200", "H -2.574 0.078 -0.880", "H -1.943 -0.416 0.506", "H -3.604 -4.256 0.038", "H 3.982 -0.446 0.165", "H 2.282 -1.947 2.894", "H 2.982 0.956 -1.245", "H 0.791 1.389 -2.181", "H -1.810 3.176 1.762", "H 0.063 -3.990 0.733", "H 3.545 2.160 -2.089", "H 1.878 3.265 2.841", "H 0.411 3.401 2.329", "H 1.818 2.770 -0.740", "H -2.533 -1.582 -1.941", "H -3.914 -0.946 -2.289", "H -0.236 -1.926 -1.313", "H 0.549 0.710 1.850"], "intermediate 1": ["O -0.823 0.063 -2.734", "Sn -0.552 1.435 -1.237", "O -0.866 3.010 -2.448", "O -2.695 1.277 -0.765", "O -0.488 -0.190 0.049", "Sn 0.482 -2.027 0.166", "O 1.325 -3.853 0.271", "O -1.345 -2.712 0.734", "O 2.155 -1.048 -0.592", "O 0.715 1.124 2.598", "P 1.743 -0.089 2.596", "O 1.046 -1.370 2.089", "O 2.856 0.289 1.521", "O 2.313 -0.211 3.960", "O 1.574 1.251 -1.619", "O -0.074 2.509 0.454", "O -1.963 0.180 2.275", "O -3.383 -1.219 -0.350", "O 2.649 2.864 0.233", "O -0.065 -2.262 -1.966", "H -0.380 -1.360 -2.352", "H -0.679 3.842 -1.985", "H -2.989 0.312 -0.626", "H 2.279 -3.810 0.101", "H -1.192 0.490 2.786", "H -2.171 -0.691 2.645", "H 0.449 1.572 1.734", "H 2.784 -1.640 -1.033", "H -1.401 -3.679 0.704", "H 2.102 1.887 -1.054", "H -0.451 0.360 -3.578", "H -0.723 3.194 0.679", "H 2.735 -0.216 0.651", "H -3.660 -1.658 -1.168", "H -2.646 -1.780 0.011", "H -3.286 1.669 -1.430", "H 1.874 0.328 -1.325", "H 2.907 2.117 0.808", "H 1.697 2.991 0.448", "H -0.792 -2.892 -2.103", "H -1.064 -0.056 0.851"], "saddle 2": ["O -2.468 -1.053 3.577", "Sn -1.796 -0.989 1.671", "O -2.735 0.786 1.183", "O -0.011 0.074 2.277", "O -1.377 -1.314 -0.277", "Sn 1.431 -0.717 -1.206", "O 1.216 -2.494 0.208", "O 2.514 0.438 -2.493", "O 0.747 -1.985 -2.579", "O 0.656 2.608 -0.127", "P -0.353 2.139 -1.141", "O -0.117 0.677 -1.584", "O -1.832 2.283 -0.649", "O -0.370 3.040 -2.433", "O 3.509 -1.786 -1.184", "O -0.737 -2.734 1.907", "O -3.677 -2.197 1.204", "O 1.650 2.468 -3.944", "O -0.204 2.703 2.434", "O 1.905 0.211 0.519", "H -3.009 -0.275 3.786", "H -2.943 1.322 1.965", "H -0.137 1.059 2.437", "H 0.442 -2.572 0.869", "H 3.368 0.036 -2.710", "H 1.365 2.135 -4.808", "H 0.335 -2.754 -2.153", "H 0.476 3.104 2.997", "H -2.154 1.663 0.122", "H 4.091 -1.507 -0.455", "H 2.006 1.669 -3.453", "H 2.019 -2.633 0.736", "H -0.436 -2.868 2.818", "H -1.460 -0.506 -0.808", "H 3.498 -2.758 -1.157", "H 0.412 2.858 -3.064", "H -4.454 -1.972 1.745", "H 0.134 2.794 1.505", "H -3.966 -2.144 0.277", "H 0.754 0.025 1.615", "H 1.709 1.166 0.373"], "the products' complex": ["O -0.328 -2.027 3.376", "Sn -0.778 -0.845 1.810", "O -1.754 0.696 2.704", "O 1.073 0.055 1.640", "O -1.339 -0.008 -0.061", "Sn 2.039 -0.526 -2.281", "O 3.398 -1.910 -2.877", "O 0.609 -1.925 -1.761", "O 1.285 -0.151 -4.128", "O 1.220 2.406 0.566", "P 0.900 2.427 -0.984", "O 0.723 0.948 -1.422", "O -0.286 3.291 -1.261", "O 2.178 2.999 -1.700", "O -2.737 -1.848 1.523", "O -0.100 -2.435 0.555", "O -4.338 0.156 2.061", "O -2.557 2.273 -0.173", "O 3.508 0.935 -2.266", "O 2.677 -0.866 -0.189", "H -0.871 -1.806 4.150", "H -1.569 0.715 3.657", "H 1.154 1.496 1.013", "H 2.978 -2.779 -2.966", "H -0.183 -1.843 -2.315", "H -0.556 0.239 -0.635", "H 0.667 0.596 -4.094", "H 3.954 0.979 -3.127", "H 1.543 0.050 2.490", "H -3.493 -1.210 1.723", "H -3.271 2.288 -0.829", "H 0.219 -2.194 -0.439", "H 0.599 -2.974 0.963", "H -1.908 0.837 -0.035", "H -2.858 -2.621 2.102", "H -1.791 2.738 -0.602", "H -3.506 0.556 2.423", "H 2.834 2.236 -1.960", "H -4.935 0.058 2.818", "H 2.050 -0.522 0.531", "H 3.550 -0.483 -0.001"]}, "run_times": ["search by a learned potential (OrbMol-v2) plus a model of solvation (41 atoms): 882 s on 32 vCPUs (AMD EPYC).", "convergence of saddles, with the descents to their ends, by B3LYP-D4 in C-PCM water, in PySCF, 4 runs (41 atoms): 1,692 to 3,379 s each on 32 vCPUs (AMD EPYC).", "relaxation of the lowest candidates by B3LYP-D4 in C-PCM water, in PySCF, 5 runs (41 atoms): 1,073 to 1,777 s each on 32 vCPUs (AMD EPYC, Intel Xeon).", "search by a learned potential (OrbMol-v2) plus a model of solvation, 7 runs (14 to 41 atoms): 139 to 2,496 s each on 16 vCPUs (AMD EPYC, Intel Xeon).", "vibrations by B3LYP-D4 in C-PCM water, in PySCF, 12 runs (41 atoms): 1,519 to 3,165 s each on 32 vCPUs (AMD EPYC, Intel Xeon).", "def2-TZVPD single points in PySCF, in four functionals in SMD water, and in ωB97M-V also in C-PCM and a vacuum, 7 runs (41 atoms): 1,384 to 2,179 s each on 16 vCPUs (AMD EPYC, Intel Xeon).", "relaxation of the lowest candidates by B3LYP-D4 in C-PCM water, in PySCF, 4 runs (14 to 26 atoms): 271 to 778 s each on 8 vCPUs (AMD EPYC).", "vibrations by B3LYP-D4 in C-PCM water, in PySCF, 4 runs (14 to 26 atoms): 228 to 778 s each on 16 vCPUs (AMD EPYC, Intel Xeon).", "def2-TZVPD single points in PySCF, in four functionals in SMD water, and in ωB97M-V also in C-PCM and a vacuum, 6 runs (8 to 26 atoms): 89 to 909 s each on 4 vCPUs (AMD EPYC).", "search by a learned potential (OrbMol-v2) plus a model of solvation, 2 runs (8 to 9 atoms): 143 to 161 s each on 4 vCPUs (AMD EPYC).", "relaxation of the lowest candidates by B3LYP-D4 in C-PCM water, in PySCF, 2 runs (8 to 9 atoms): 66 to 108 s each on 4 vCPUs (AMD EPYC).", "vibrations by B3LYP-D4 in C-PCM water, in PySCF, 2 runs (8 to 9 atoms): 79 to 149 s each on 4 vCPUs (AMD EPYC, Intel Xeon)."]}